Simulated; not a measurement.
{"formula": "Sr2ZnGa2", "space_group": "C2/m", "property": "electric field gradients and quadrupole couplings", "method": {"name": "r²SCAN", "program": "dft", "known_error": "In our tests on 74 crystals, 83 quadrupole couplings of various elements lay typically 10% from the measured ones, and within 25% four times in five, though small ones can be far off."}, "notes": ["The gradients are for atoms at rest. Vzz is the tensor's principal value of largest size. A coupling is the size of eQVzz/h, for the isotope's tabulated quadrupole moment Q (Stone, IAEA, INDC(NDS)-0833, 2021). A site's number counts its element's sites in the structure's order."], "caution": "Some of these results are doubtful; see the notes after them.", "values": {"sites": {"Sr1": {"Vzz_1e21_V_per_m2": 2.08, "asymmetry": 0.34, "isotope": "87Sr", "quadrupole_coupling_size_MHz": 15.3, "highest_NQR_line_MHz": 2.53}, "Sr2": {"Vzz_1e21_V_per_m2": 3.47, "asymmetry": 0.24, "isotope": "87Sr", "quadrupole_coupling_size_MHz": 25.6, "highest_NQR_line_MHz": 4.24}, "Zn": {"Vzz_1e21_V_per_m2": 2.49, "asymmetry": 0.59, "isotope": "67Zn", "quadrupole_coupling_size_MHz": 7.35, "highest_NQR_line_MHz": 2.08}, "Ga1": {"Vzz_1e21_V_per_m2": 2.72, "asymmetry": 0.51, "Vzz_axis": "at 63° to its shortest bond (to Ga)", "isotope": "69Ga", "quadrupole_coupling_size_MHz": 11.2, "highest_NQR_line_MHz": 5.86}, "Ga2": {"Vzz_1e21_V_per_m2": 4.76, "asymmetry": 0.48, "Vzz_axis": "at 71° to its shortest bond (to Ga)", "isotope": "69Ga", "quadrupole_coupling_size_MHz": 19.7, "highest_NQR_line_MHz": 10.2}}}, "structure": {"cell": {"a": 10.971, "b": 4.766, "c": 11.344, "beta": 117.68}, "sites": [["Sr", "4i", 0.0884, 0, 0.3868], ["Sr", "4i", 0.3126, 0, 0.8359], ["Zn", "4i", 0.3758, 0, 0.1492], ["Ga", "4i", 0.0813, 0, 0.9435], ["Ga", "4i", 0.391, 0, 0.3904]], "relaxed_in": "r²SCAN", "starting_structure": "a calculated one from the Alexandria database"}, "ground_state": {"method": "r²SCAN", "program": "dft", "energy_above_hull_meV_per_atom": 31, "magnetic_order": "none"}, "notes_on_the_results": {"notes": ["By Löwdin's projections, Ga1's p orbital along the axis of Vzz holds 0.84 electrons, and the two across it 0.88 each on average; Ga2's p orbital along the axis of Vzz holds 0.80 electrons, and the two across it 0.86 each on average. These counts move charge from anions to cations, so they compare only between sites with like neighbours, and to about 0.03 electron. In our tests an imbalance of under 0.2 electron followed the gradient poorly.", "At Sr1, Sr2 and Zn, a coarser mesh of k-points may change the gradient by up to a quarter, or by 0.04 × 10²¹ V/m² where it is small."]}, "run_times": {"this_property": ["r²SCAN single point with electric field gradients, 2 runs (10 atoms): 23 s (882 k-points) and 46 s (1,701 k-points) on 16 vCPUs (AMD EPYC).", "r²SCAN single point (10 atoms, 450 k-points): 20 s on 16 vCPUs (AMD EPYC).", "Together these used 24 vCPU-minutes."]}}